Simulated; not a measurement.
{"formula": "NiI2", "space_group": "R-3m", "property": "cell", "units": {"volume": "Å³ per atom", "a": "Å", "c": "Å"}, "notes": ["A calculated cell leaves out zero-point and thermal expansion, unless its method names them.", "The starting structure is a calculated one from the Materials Project, with 3 atoms in the primitive cell.", "The ground states with a U are in r²SCAN+U+rVV10 (U = 2.4 eV on Ni) and PBE+U (U = 6.2 eV on Ni).", "Each ground state has the lowest of a few collinear magnetic orders, which needn't be the real crystal's.", "A method without structure_from relaxed the crystal itself. Its time sums all of its runs on this crystal, with any search of magnetic orders. A method with structure_from starts from that ground state, whose runs its time leaves out, and so does one with relaxed_again_from, which then relaxes the crystal by its own method. Runs on elements and free atoms, which many crystals share, are mostly left out too. Machines differ, so like runs' times can differ severalfold. K-points are counted before symmetry."], "caution": "Some of these results are doubtful; see the notes after them.", "calculated": {"the local density approximation": [{"method": "LDA", "program": "our DFT code", "notes": ["The ground state's runs didn't search the filling of the open d or f shell, so a state of lower energy, perhaps with a gap, may have been missed."], "values": {"volume": 25.11, "a": 3.804, "c": 18.033}, "magnetic_order": "antiferromagnetic", "vCPU_hours": 2.9, "longest_run": "Our DFT code, LDA relaxation (3 atoms, 400 k-points, spin-polarised, 14 steps): 3.7 min on 4 vCPUs (AMD EPYC)"}], "GGAs": [{"method": "BLYP", "program": "our DFT code", "caution": "Some of these results are doubtful; see the notes after them.", "values": {"volume": 56.85, "a": 4.089, "c": 35.332}, "magnetic_order": "ferromagnetic, undecided", "vCPU_hours": 0.54, "longest_run": "Our DFT code, BLYP relaxation, unconverged (3 atoms, 242 k-points, spin-polarised, 30 steps): 1.9 min on 4 vCPUs (AMD EPYC)"}, {"method": "PBE", "program": "VASP 6.6.1", "values": {"volume": 32.8, "a": 3.966, "c": 21.671}, "magnetic_order": "antiferromagnetic"}, {"method": "PBE", "program": "our DFT code", "values": {"volume": 32.59, "a": 3.965, "c": 21.544}, "magnetic_order": "antiferromagnetic", "vCPU_hours": 1.1, "longest_run": "Our DFT code, PBE relaxation (12 atoms, 48 k-points, spin-polarised, 22 steps): 95 s on 16 vCPUs (AMD EPYC)"}, {"method": "PBEsol", "program": "our DFT code", "values": {"volume": 27.51, "a": 3.844, "c": 19.351}, "magnetic_order": "antiferromagnetic", "vCPU_hours": 2.3, "longest_run": "Our DFT code, PBEsol relaxation (12 atoms, 60 k-points, spin-polarised, 13 steps): 4.0 min on 16 vCPUs (AMD EPYC)"}, {"method": "PBEsol", "program": "VASP 6.6.1", "notes": ["The ground state's runs didn't search the filling of the open d or f shell, so a state of lower energy, perhaps with a gap, may have been missed."], "values": {"volume": 27.23, "a": 3.877, "c": 18.827}, "magnetic_order": "antiferromagnetic"}, {"method": "revPBE", "program": "our DFT code", "caution": "Some of these results are doubtful; see the notes after them.", "values": {"volume": 43.8, "a": 4.017, "c": 28.207}, "magnetic_order": "ferromagnetic, undecided", "vCPU_hours": 0.63, "longest_run": "Our DFT code, revPBE relaxation (3 atoms, 242 k-points, spin-polarised, 20 steps): 75 s on 4 vCPUs (AMD EPYC)"}, {"method": "RPBE", "program": "our DFT code", "caution": "Some of these results are doubtful; see the notes after them.", "values": {"volume": 40.01, "a": 4.036, "c": 25.526}, "magnetic_order": "antiferromagnetic, undecided", "vCPU_hours": 0.51, "longest_run": "Our DFT code, RPBE relaxation (3 atoms, 242 k-points, spin-polarised, 17 steps): 58 s on 4 vCPUs (AMD EPYC)"}], "GGAs with dispersion forces": [{"method": "BEEF-vdW", "program": "VASP 6.6.1", "values": {"volume": 32.47, "a": 4.012, "c": 20.959}, "magnetic_order": "antiferromagnetic"}, {"method": "optB86b-vdW", "program": "VASP 6.6.1", "values": {"volume": 28.13, "a": 3.92, "c": 19.027}, "magnetic_order": "antiferromagnetic"}, {"method": "optB88-vdW", "program": "VASP 6.6.1", "values": {"volume": 29.07, "a": 3.956, "c": 19.306}, "magnetic_order": "antiferromagnetic"}, {"method": "PBE+D3", "program": "our DFT code", "values": {"volume": 27.57, "a": 3.903, "c": 18.812}, "magnetic_order": "antiferromagnetic", "vCPU_hours": 0.46, "longest_run": "Our DFT code, PBE+D3 relaxation (3 atoms, 242 k-points, spin-polarised, 10 steps): 52 s on 4 vCPUs (AMD EPYC)"}, {"method": "rev-vdW-DF2", "program": "VASP 6.6.1", "values": {"volume": 28.19, "a": 3.925, "c": 19.018}, "magnetic_order": "antiferromagnetic"}, {"method": "revPBE+D3", "program": "our DFT code", "caution": "Some of these results are doubtful; see the notes after them.", "values": {"volume": 26.97, "a": 3.886, "c": 18.558}, "magnetic_order": "antiferromagnetic", "vCPU_hours": 0.53, "longest_run": "Our DFT code, revPBE+D3 relaxation (3 atoms, 2,916 k-points, spin-polarised, 3 steps): 48 s on 16 vCPUs (AMD EPYC)", "notes_on_the_results": {"notes": ["D3's coefficients change steeply with this crystal's size, which may have given it a false cell, energy, modulus or magnetic order."]}}, {"method": "rVV10", "program": "VASP 6.6.1", "values": {"volume": 29.58, "a": 3.992, "c": 19.29}, "magnetic_order": "antiferromagnetic"}, {"method": "vdW-DF-cx", "program": "VASP 6.6.1", "values": {"volume": 27.31, "a": 3.891, "c": 18.748}, "magnetic_order": "antiferromagnetic"}, {"method": "vdW-DF2", "program": "VASP 6.6.1", "values": {"volume": 33.24, "a": 4.121, "c": 20.343}, "magnetic_order": "antiferromagnetic"}, {"method": "vdW-DF3-opt2", "program": "VASP 6.6.1", "values": {"volume": 27.84, "a": 3.915, "c": 18.877}, "magnetic_order": "antiferromagnetic"}], "meta-GGAs": [{"method": "LAK", "program": "VASP 6.6.1", "values": {"volume": 32.52, "a": 4.048, "c": 20.628}, "magnetic_order": "antiferromagnetic"}, {"method": "MS2", "program": "VASP 6.6.1", "values": {"volume": 30.99, "a": 3.926, "c": 20.89}, "magnetic_order": "antiferromagnetic"}, {"method": "OFR2", "program": "VASP 6.6.1", "values": {"volume": 29.17, "a": 3.894, "c": 19.993}, "magnetic_order": "antiferromagnetic"}, {"method": "revTPSS", "program": "VASP 6.6.1", "caution": "Some of these results are doubtful; see the notes after them.", "values": {"volume": 38.0, "a": 3.912, "c": 25.809}, "magnetic_order": "ferromagnetic, undecided"}, {"method": "r²SCAN", "program": "our DFT code", "values": {"volume": 31.09, "a": 3.958, "c": 20.625}, "magnetic_order": "antiferromagnetic", "vCPU_hours": 0.66, "longest_run": "Our DFT code, r²SCAN relaxation (6 atoms, 256 k-points, spin-polarised, 8 steps): 79 s on 16 vCPUs (Intel Xeon)"}, {"method": "r²SCAN", "program": "VASP 6.6.1", "values": {"volume": 31.09, "a": 3.958, "c": 20.621}, "magnetic_order": "antiferromagnetic"}, {"method": "r²SCAN", "program": "ABINIT 10.8.3", "values": {"volume": 30.86, "a": 3.962, "c": 20.43}, "magnetic_order": "antiferromagnetic"}, {"method": "r²SCAN+D3", "program": "our DFT code", "values": {"volume": 29.4, "a": 3.932, "c": 19.763}, "magnetic_order": "antiferromagnetic", "vCPU_hours": 0.8, "longest_run": "Our DFT code, r²SCAN+D3 relaxation (3 atoms, 512 k-points, spin-polarised, 5 steps): 2.0 min on 4 vCPUs (AMD EPYC)"}, {"method": "r²SCAN+D4", "program": "our DFT code", "values": {"volume": 29.76, "a": 3.939, "c": 19.931}, "magnetic_order": "antiferromagnetic", "vCPU_hours": 0.75, "longest_run": "Our DFT code, r²SCAN+D4 relaxation (3 atoms, 500 k-points, spin-polarised, 5 steps): 1.7 min on 4 vCPUs (AMD EPYC)"}, {"method": "r²SCAN+rVV10", "program": "our DFT code", "values": {"volume": 29.24, "a": 3.928, "c": 19.697}, "magnetic_order": "antiferromagnetic", "vCPU_hours": 1.2, "longest_run": "Our DFT code, r²SCAN+rVV10 relaxation (6 atoms, 256 k-points, spin-polarised, 9 steps): 74 s on 16 vCPUs (AMD EPYC)"}], "functionals with a Hubbard U": [{"method": "PBE+U", "program": "our DFT code", "values": {"volume": 35.68, "a": 4.015, "c": 23}, "magnetic_order": "antiferromagnetic", "vCPU_hours": 0.35, "longest_run": "Our DFT code, PBE+U relaxation (3 atoms, 100 k-points, spin-polarised, 15 steps): 47 s on 4 vCPUs (AMD EPYC)"}, {"method": "r²SCAN+U+rVV10", "program": "our DFT code", "values": {"volume": 29.87, "a": 3.948, "c": 19.915}, "magnetic_order": "antiferromagnetic", "vCPU_hours": 1.1, "longest_run": "Our DFT code, r²SCAN+U+rVV10 relaxation (3 atoms, 100 k-points, spin-polarised, 11 steps): 76 s on 4 vCPUs (AMD EPYC)"}], "hybrid functionals": [{"method": "B3LYP", "program": "our DFT code", "caution": "Some of these results are doubtful; see the notes after them.", "values": {"volume": 46.55, "a": 4.061, "c": 29.328}, "magnetic_order": "antiferromagnetic, undecided", "vCPU_hours": 15, "longest_run": "Our DFT code, B3LYP relaxation (6 atoms, 49 k-points, spin-polarised, 19 steps): 29 min on 16 vCPUs (AMD EPYC)"}, {"method": "HSE06", "program": "our DFT code", "values": {"volume": 33.78, "a": 3.972, "c": 22.258}, "magnetic_order": "antiferromagnetic, undecided", "vCPU_hours": 9.4, "longest_run": "Our DFT code, HSE06 relaxation (6 atoms, 49 k-points, spin-polarised, 9 steps): 11 min on 16 vCPUs (AMD EPYC)"}, {"method": "HSE06+D3", "program": "our DFT code", "values": {"volume": 28.17, "a": 3.895, "c": 19.294}, "magnetic_order": "antiferromagnetic", "vCPU_hours": 5.8, "longest_run": "Our DFT code, HSE06+D3 relaxation (6 atoms, 49 k-points, spin-polarised, 8 steps): 9.6 min on 16 vCPUs (AMD EPYC)"}, {"method": "HSEsol", "program": "our DFT code", "values": {"volume": 29.87, "a": 3.903, "c": 20.375}, "magnetic_order": "antiferromagnetic", "vCPU_hours": 6.5, "longest_run": "Our DFT code, HSEsol relaxation (6 atoms, 49 k-points, spin-polarised, 8 steps): 10 min on 16 vCPUs (AMD EPYC)"}, {"method": "PBE0", "program": "our DFT code", "values": {"volume": 33.82, "a": 3.97, "c": 22.304}, "magnetic_order": "antiferromagnetic, undecided", "vCPU_hours": 8.1, "longest_run": "Our DFT code, PBE0 relaxation (3 atoms, 98 k-points, spin-polarised, 11 steps): 10 min on 16 vCPUs (AMD EPYC)"}, {"method": "r²SCAN0", "program": "our DFT code", "values": {"volume": 31.85, "a": 3.977, "c": 20.929}, "magnetic_order": "antiferromagnetic", "vCPU_hours": 5.4, "longest_run": "Our DFT code, r²SCAN0 relaxation (6 atoms, 49 k-points, spin-polarised, 6 steps): 5.8 min on 16 vCPUs (Intel Xeon)"}, {"method": "r²SCANh", "program": "our DFT code", "values": {"volume": 31.47, "a": 3.965, "c": 20.804}, "magnetic_order": "antiferromagnetic", "vCPU_hours": 5.0, "longest_run": "Our DFT code, r²SCANh relaxation (6 atoms, 49 k-points, spin-polarised, 6 steps): 8.1 min on 16 vCPUs (AMD EPYC)"}]}, "without_a_value": [{"methods": ["AM05 in VASP", "r²SCAN-L in VASP"], "why": "It gave no result. The electrons did not reach self-consistency."}, {"methods": ["SCAN in VASP"], "why": "Our set-up doesn't run it."}, {"methods": ["a look by learned potentials"], "why": "It gave no result. PET-MAD is left out, since it learned from calculations without spin. PET-OMATPES and PET-OMat gave no structure, since the crystal's parts lie further apart than they can feel. MACE-MPA-0 alone isn't relied on, since it can hold a gap open that is too wide. Given the above, the following numbers count as no result, and can be far off. They come from the learned potentials' own relaxations, and not from DFT's. PET-MAD gave a volume of 27.89 Å³ per atom, a formation energy of −0.100 eV per atom and a height of 50 meV per atom above the lowest mixture. PET-OMATPES, which ended with a gap too wide for it to feel across, gave a volume of 31.80 Å³ per atom, a formation energy of −0.348 eV per atom and a height of −174 meV per atom above the lowest mixture. PET-OMat, which ended with a gap too wide for it to feel across, gave a volume of 32.18 Å³ per atom, a formation energy of −0.123 eV per atom and a height of −47 meV per atom above the lowest mixture. MACE-MPA-0 gave a volume of 32.62 Å³ per atom, a formation energy of −0.101 eV per atom and a height of −29 meV per atom above the lowest mixture. In MACE-MPA-0 and PET-OMATPES, the lowest mixture is 89% NiI₃ (from OQMD, space group C2/m) and 11% elemental Ni (space group Fm-3m), by atoms. In PET-MAD and PET-OMat, it is 92% Ni₃I₈ (structure by analogy, space group P4_12_12) and 8% elemental Ni (space group Fm-3m), by atoms."}], "notes_on_the_results": {"notes_on_several_methods": [{"methods": ["BLYP", "revPBE", "revTPSS", "B3LYP"], "note": "Its relaxation moved far from the starting structure, so its bonding may differ from the real crystal's."}, {"methods": ["BLYP", "revPBE", "RPBE", "revTPSS", "B3LYP"], "note": "Its layers, chains or molecules are all but unbound in this functional, so its volume probably depends on where the relaxation stopped."}]}}